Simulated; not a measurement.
{"formula": "Ti3VPt12", "space_group": "P4/mmm", "property": "magnetocrystalline anisotropy and orbital moments", "method": {"name": "r²SCAN with spin–orbit coupling, by second variation with a local stand-in for r²SCAN's exchange–correlation kernel in the spins' response", "program": "dft", "known_error": "On 20 ferromagnetic metals in our tests, given their measured structures and orders, it had the measured easy direction for 15 and the anisotropy constant within a factor of two for 10, but another order can reverse its sign."}, "notes": ["Orbital moments are means over a site's atoms, within atomic spheres, in second variation, and positive where parallel to the atom's spin.", "The finest k-mesh has 5,400 points, with 136 empty bands and a smearing of 0.1 eV.", "The anisotropy is for 0 K, and includes the dipolar energy. We haven't tested the orbital moments against measurements.", "An element's sites are numbered as they come in the structure.", "The remaining notes are on the crystal's structure and ground state.", "r²SCAN can give a metal moments that are too large, or that the real one lacks, and can choose the wrong order."], "caution": "Some of these results are doubtful; see the notes after them.", "structure": {"cell": {"a": 3.917, "c": 15.672}, "sites": [["Ti", "1a", 0, 0, 0], ["Ti", "2g", 0, 0, 0.2523], ["V", "1b", 0, 0, 0.5], ["Pt", "1c", 0.5, 0.5, 0], ["Pt", "1d", 0.5, 0.5, 0.5], ["Pt", "2h", 0.5, 0.5, 0.2494], ["Pt", "4i", 0, 0.5, 0.1246], ["Pt", "4i", 0, 0.5, 0.3739]], "relaxed_in": "r²SCAN", "starting_structure": "a calculated one from the Alexandria database"}, "values": {"anisotropy_constant_MJ_per_m3": 0.0099, "anisotropy_energy_meV_per_magnetic_atom": 0.015, "easy_axis": "c", "direction_is_clear_of_the_k_point_error": false, "spin_magnetisation_T": 0.09, "orbital_moments_μB": {"spins along c": {"Ti2": -0.014, "V": 0.012, "Pt2": 0.028, "Pt3": 0.0, "Pt5": 0.013}, "spins along a": {"Ti2": -0.008, "V": 0.011, "Pt2": 0.031, "Pt3": 0.003, "Pt5": 0.013}}}, "ground_state": {"method": "r²SCAN", "program": "dft", "energy_above_hull_meV_per_atom": 0, "magnetic_order": "ferromagnetic", "kind_of_order_is_decided_in_this_method": false}, "notes_on_the_results": {"notes": ["Spin–orbit coupling is added to the collinear state by second variation. In r²SCAN the spin moments within atomic spheres are Ti2 0.06, V 1.82, Pt2 −0.04, Pt5 −0.03 μB.", "The easy axis comes out as c. Spins at right angles to it, along a, cost 0.015 meV per magnetic atom more, so K = 0.010 MJ/m³, to within about 0.055 from the k-points and their smearing. K is too near its error, so which direction is easier isn't settled.", "In meV per magnetic atom, the energy along a less that along c is made of +0.032 from spin–orbit coupling in second variation and −0.017 from the dipolar fields of every atom's moment (without a sample's shape). Half the change in each element's spin–orbit energy is Ti +0.011, V +0.083, Pt −0.055. That splits what two elements cause together equally between them, and would add up to the first part if second order were exact.", "The anisotropy field 2|K|/M would be 0.286 T and the hardness 1.28, but no field, magnetic hardness or energy product is given as a value, since K's sign isn't settled.", "The DFT code's own check of how the spins respond is poor here, so second variation may be far off a self-consistent result.", "The remaining notes are on the crystal's structure and ground state.", "The magnetic order is undecided, since the lowest states are too close to rank with confidence."]}, "run_times": {"this_property": ["r²SCAN single point with force-theorem magnetic anisotropy, 3 runs (16 atoms, 200 k-points, spin-polarised): from 1.8 min to 9.9 min (5,400-point k-mesh for the non-self-consistent bands) on 16 vCPUs (Intel Xeon), summing to 15 min.", "pymatgen, Ewald sums of magnetic dipoles: 1 s on 4 vCPUs (AMD EPYC).", "Together these used 4.0 vCPU-hours."]}}